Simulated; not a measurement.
{"formula": "CuGaSe2", "space_group": "I-42d", "property": "a first look at the mean thermal expansion and, from orthorhombic up, each axis's", "method": {"name": "quasi-harmonic phonons in a learned potential, starting from the crystal as relaxed in r²SCAN", "program": "the learned potential PET-OMAD", "settings": {"potential": "PET-OMAD"}, "run_in": "PET-OMAD", "by_quantity": ["bulk modulus: PET-OMAD, Reuss's bound at 300 K, on a structure that the potential relaxed and DFT didn't", "Grüneisen parameter: PET-OMAD, quasi-harmonic to first order, on a structure that the potential relaxed and DFT didn't, at 300 K", "heat capacity: PET-OMAD, quasi-harmonic to first order, at constant pressure, on a structure that the potential relaxed and DFT didn't, at 300 K", "linear thermal expansion: PET-OMAD, quasi-harmonic to first order, on a structure that the potential relaxed and DFT didn't, at 300 K; a mean over directions"], "in_general": "The potential, not DFT, relaxes the crystal, whose phonons are calculated with it pulled and pushed. Grüneisen's relation gives the expansion, at the volume of 0 K. A potential's phonons can change erratically with strain. Which axis expands most is often wrong. The potential gives the forces and stresses. Our own scripts relax the crystal and take its compliance and force constants by finite differences, phonopy interpolates those, and the scripts sum over the modes.", "caveats": ["In our test PET-OMAD ranked the axes rightly for only 11 of 22 crystals. It leaves out electrons, spins, defects, melting and other changes of phase, and any anharmonicity beyond the modes' shift with strain.", "This first-order formula was chosen here over the full quasi-harmonic one because it matched measured expansions better, and this crystal may have been among those compared."]}, "caution": "Some of these results are doubtful; see the notes after them.", "values": {"mean_linear_thermal_expansion_at_300_K_by_a_learned_potential_in_10⁻⁶/K": 9.0, "mean_linear_thermal_expansion_from_300_to_1000_K_by_a_learned_potential_in_10⁻⁶/K": null, "mean_Grüneisen_parameter_at_300_K_by_a_learned_potential": 0.97, "thermal_pressure_coefficient_at_300_K_by_a_learned_potential_in_MPa/K": 1.77, "Reuss_bulk_modulus_at_300_K_by_a_learned_potential_in_GPa": "64.1 (and 66.9 at 0 K without vibrations)", "heat_capacity_at_constant_pressure_at_300_K_by_a_learned_potential_in_J/(K·mol_of_atoms)": 23.9, "thermal_expansion_along_a_at_300_K_by_a_learned_potential_in_10⁻⁶/K": 2.6, "thermal_expansion_along_b_at_300_K_by_a_learned_potential_in_10⁻⁶/K": 2.6, "thermal_expansion_along_c_at_300_K_by_a_learned_potential_in_10⁻⁶/K": 21.8}, "structure": {"cell": {"a": 5.608, "c": 11.097}, "sites": [["Cu", "4a", 0, 0, 0], ["Ga", "4b", 0, 0, 0.5], ["Se", "8d", 0.2464, 0.25, 0.125]], "relaxed_in": "r²SCAN", "starting_structure": "a measured one from the Crystallography Open Database"}, "notes_on_the_results": {"notes": ["Thermal expansion, quasi-harmonic to first order, in the learned potential PET-OMAD, which learned PBEsol. The potential itself relaxed the crystal, to 21.48 Å³ per atom, and every value here is for that structure, which DFT didn't relax. The phonons are on a dense mesh, with the crystal pulled and pushed a little. The axes are those of its cell in I-42d, with a = 5.57 and c = 11.06 Å. The values along them are very unsure: the length of our pulls alone can part two equivalent directions by 10 × 10⁻⁶/K, as it did when hcp Zr was treated as orthorhombic. In our test PET-OMAD ranked the axes rightly for only 11 of 22 crystals. It leaves out electrons, spins, defects, melting and other changes of phase, and any anharmonicity beyond the modes' shift with strain.", "At 300 K the mean linear coefficient is 9.0 × 10⁻⁶/K: 2.6 across c and 21.8 along c. The mean coefficient is 4.4 at 100 K, 8.1 at 200 K, 9.4 at 400 K, 9.6 at 500 K and 9.7 at 700 K. By 1000 K its length along an axis has changed by over 1.7%, beyond which this first-order theory isn't trusted. At face value, and if the crystal stays solid, it gives an average of 9.6 from 300 to 1000 K, which isn't counted as a result. The modes and the stiffness are kept as at 0 K, so a real crystal's coefficient usually rises further when hot.", "At 300 K the coefficient is the mean Grüneisen parameter, 0.97, times the heat capacity, 1.82 J/(K cm³), over three times the bulk modulus, 65.5 GPa by Reuss's bound, all at the volume that zero-point motion gives at 0 K. The first two multiply to the thermal pressure coefficient, by which the pressure rises at fixed volume: 1.77 MPa/K.", "The lowest third of the modes, at 65 cm⁻¹ on average and with 44% of their kinetic energy on Se, have a Grüneisen parameter of −0.71, and add −2.3 × 10⁻⁶/K to the mean coefficient. For the middle third (163 cm⁻¹, 54% on Se) those are 1.89 and 5.8, and for the highest (226 cm⁻¹, 52% on Se) 1.86 and 5.5.", "Modes with a negative Grüneisen parameter, which stiffen as the crystal swells, take 2.4 × 10⁻⁶/K from the mean coefficient, which is 21% of what the rest adds. They lie at 59 cm⁻¹ on average, with 44% of their kinetic energy on Se.", "If the cell were held, the thermal pressure would grow by 1.56 across c and 2.18 along c, in MPa/K. The compliances that turn that into strain, at the volume of 0 K, are S₁₁ + S₁₂ = 13.5, S₁₃ = −8.49 and S₃₃ = 22.2 per TPa.", "Zero-point motion changes the static crystal's volume by +0.48%, and warming to 300 K by a further +0.49%. That takes the bulk modulus from the static crystal's 66.9 GPa to 64.1. The heat capacity at 300 K is 23.7 J/(K·mol of atoms) at constant volume, and 23.9 at constant pressure."], "on_the_method": {"caveats": ["The phonons are on a dense mesh, with the crystal pulled and pushed a little. The axes are those of its cell in I-42d, with a = 5.57 and c = 11.06 Å. The values along them are very unsure: the length of our pulls alone can part two equivalent directions by 10 × 10⁻⁶/K, as it did when hcp Zr was treated as orthorhombic."]}}, "run_times": {"this_calculation": ["The learned potential PET-OMAD, relaxation (8 atoms): 11 s on 4 vCPUs (AMD EPYC).", "The learned potential PET-OMAD, relaxation, and quasi-harmonic phonons in supercells (8-atom unit cell): 2.0 min on 4 vCPUs (AMD EPYC).", "Together these used 8.8 vCPU-minutes."]}}